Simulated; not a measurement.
{"title": "Selective deposition: MoO₂Cl₂ [dichlorodioxomolybdenum] on a layer of the inhibitor EtOH [ethanol] on amorphous SiO₂ with 4.1 OH per nm²", "layer": {"each_molecule_binds_by": "EtOH + OH* → C₂H₅O* + H₂O", "molecules_in_the_full_cell": 5, "molecules_per_nm2": 3.4, "note": "The layer is taken as given here, whether or not it would form and last at a process's temperature."}, "notation": "A star marks what is bound to the surface, and an inhibitor's group is written as its formula in square brackets.", "series": [{"series": "Selective deposition: MoO₂Cl₂ [dichlorodioxomolybdenum] on a layer of EtOH [ethanol] on each surface", "what_changes": "the surface"}, {"series": "Selective deposition: each precursor on a layer of EtOH [ethanol] on amorphous SiO₂ with 4.1 OH per nm²", "what_changes": "the precursor"}, {"series": "Selective deposition: MoO₂Cl₂ [dichlorodioxomolybdenum] on a layer of each inhibitor on amorphous SiO₂ with 4.1 OH per nm²", "what_changes": "the inhibitor"}], "method": {"slab": "The slab was cut from a glass that the learned potential PET-MAD-S 1.6 quenched from the melt, and that r²SCAN+rVV10 relaxed to zero stress. Its lower part is held, and the cut bonds there are capped with H or OH. That potential chose which silanols to condense, and annealed the top, and r²SCAN+rVV10 then chose among several forms. Learned potentials proposed the layer's packing. For this record DFT relaxed all but the 34 held atoms of the slab's 131 (Si₂₉C₁₀H₃₂O₆₀), in a periodic cell of 12.05 by 12.04 Å at 91° (1.45 nm²) that is 27.5 Å high. Those atoms and that height are the full layer's.", "dft": "Plane-wave PAW DFT, with a cutoff of 540 eV (around which the plane waves fade out), the Γ point alone, Gaussian smearing of 0.01 eV and a dipole correction. Each gas is one molecule in a box, at the same cutoff. Structures were converged on r²SCAN+rVV10's own forces, to 0.05 eV/Å, or at worst 0.1, unless a doubt says otherwise, by our optimiser, in which a learned potential only chooses the next point. Each energy is then a single point with a search for lower electronic states, magnetic ones included. The values in HSE06-D3(BJ), optB88-vdW, rev-vdW-DF2 and ωB97M-V are such single points on r²SCAN+rVV10's structures, and not those methods' own minima or saddles.", "search": "The structures were proposed by the potential PET-MAD (PET-MAD-S 1.6, learned from r²SCAN without spin), with D3(BJ) added. For binding, the whole precursor was dropped on the layer from up to 32 starts, and the lowest were briefly annealed with the layer. A reaction's own start counts as bound too, unless the potential's way in to it has a hump that would hinder it. A lower start behind such a hump is noted, or listed as a reaction if it binds by over 1.8 eV. Each search's energies count from the lowest, in DFT, of a few forms of the layer alone, among them any lower one that it had itself made. These reactions were searched, unless a note says otherwise: up to three sorts with the face itself, at the roomiest places that the layer leaves, and the likeliest of a few sorts of attack on the inhibitor. For each, the precursor was lowered into the layer from up to 32 starts, held with its bonds half made, and annealed. The lowest structures were climbed to saddles, or scanned along those bonds. Where the top was low, the precursor was also drawn back out by stages, to look for a higher point on its way in. DFT then converged the best path's top and its products, but didn't follow the path between them. A saddle has a negative curvature in DFT along the reacting bonds, and may have soft unstable motions besides. Where none was reached, the top is a structure that springs held, without the springs' energy, which can lie above or below the true saddle. Where the way in has a top too, the values are for the one whose free energy at 500 K is estimated to be higher, and each rate takes whichever is higher by its own method and temperature. A second learned potential also annealed some of the best structures, and its structure is used where DFT found that clearly lower. A lower pose or path, or another reaction altogether, may exist.", "states": "All of these are r²SCAN+rVV10's, unless a key names another method. An atom's number is its place in the cell, and a bonded neighbour is any atom within about 1.3 times the sum of the covalent radii, which at a saddle can be a mere contact. Energies count from the surface before the step, with any arriving gas far away. A slab's gap and edges are those of the whole thin slab at its k-points, surface states and underside included, so they aren't the material's own. The dipole is the whole cell's, and is positive where its positive end is on top. The room above a site is the mean distance to the inhibitors' nearest heavy atom from points 1.5, 3 and 4.5 Å above it, each counted up to 6 Å. Positions are those of the precursor and the atoms that hold it, with the vacuum along +z.", "rates": "Rates are by transition-state theory, from each named method's energies on r²SCAN+rVV10's structures, with a value for each temperature. The spread is the range of the methods' logarithms. rev-vdW-DF2 and optB88-vdW are close kin, so their agreement shows little. Gases are ideal, with their translation, rigid rotation, symmetry number and spin. Calculated vibrations are r²SCAN+rVV10's harmonic ones, of the whole molecule and of the surface's light atoms that it engages. A small imaginary one counts as real, and any under 50 cm⁻¹ is raised to that. Estimated vibrations come from a rule of ours, which turns a gas's rigid motions into soft vibrations and is fitted to calculated ones, so their prefactors are only typical ones. On 919 calculated states, most of them outside that fit, it misses the free energy's thermal part by 12% on average (about 13-fold in a rate at 280 °C), and by far more with bulky ligands, so it's shifted to match a like calculated state where there is one. Every site is taken to cover 0.2 nm², to match the calculated one, to ignore its neighbours and to trap each molecule that strikes it while it's empty. Desorption follows from that by detailed balance. “At once” marks a constant over kT/h, about 10¹³ s⁻¹, where this theory fails and no spread is given. A reaction's rate is how fast an unreacted site is converted for good, if that were its only reaction. A product can fall back until its by-product leaves, or until a further step uses it up, which is assumed to take a second. Only the time that a site spends unreacted is counted, so a rate can exceed that step's. The rate includes the wait for a molecule, so it can't exceed the collisions, and methods that all reach that limit may still differ on the barrier. Tunnelling, other conformers and a weakly bound molecule's free gliding are left out, so the spread isn't the whole error. These are single steps on an ideal face, and not rates of growth."}, "known_errors": ["This method's transition states missed our check against measurements: r²SCAN+rVV10 put 18 of 19, mostly of small molecules on silicon and metals, lower against the gas than experiments do, and was off by 0.38 eV on average (76% of their mean size, or 3.7 decades in a rate at 250 °C), and rev-vdW-DF2 by 0.30 eV (59%). A second check judged r²SCAN+rVV10's mean errors by pass marks that we fixed beforehand. Its measurements are mostly of small molecules, and its desorptions mostly of weakly bound ones, near 200 K. The 55 free-energy barriers to desorption from metals were 22% off, mostly too high, which passes, but is no better than guessing one value for all (rev-vdW-DF2 was 30% off, mostly too low, and misses). Without Au and Ag r²SCAN+rVV10's error is 32%, which would miss. The 31 on bare oxides and graphite were 18% off, which passes (rev-vdW-DF2 was 29% off, and misses). The 20 prefactors of desorption were 1.5 decades off, mostly too high, which only just passes, but is no better than guessing one value for all. The 16 free-energy barriers to a first reaction on metals were 26% off, mostly too low, which misses (rev-vdW-DF2 was 26% off, mostly too low, and misses). The 14 free-energy barriers to a layer's decomposition on metals were 51% off, mostly too high, which misses, and is no better than guessing one value for all (rev-vdW-DF2 was 50% off, and misses). The worst was four times too high, in a perfect layer that left its fragments no free site, and 3 more layers gave no value. The 10 chances that a precursor reacts at a collision were 4.2 decades off, too high in 8, which misses, and is no better than guessing one value for all (rev-vdW-DF2 was 4.0 decades off, too high in 8, and misses). About half of those references are our estimates from the dose that saturates a face, whereas the calculation is for its best site. The 12 chances that H₂ or CH₄ reacts at a collision with a metal were 1.6 decades off, too high in 12, which passes (rev-vdW-DF2 was 1.0 decades off, too high in 10, and passes). The 43 full layers' densities were 27% off, which misses. On metals the outcome was right for 42 of 43 molecules that react on heating, and 18 of 27 that leave whole, which misses. Another 5 of its slowest cases hadn't ended. No rate was checked for a precursor of Mo, Ru or Hf, on a native oxide, or for any precursor on a layer.", "The layer is one packing in a small periodic cell, on an ideal slab, and a missing molecule repeats in every cell. A real layer has a range of gaps, and boundaries and dirt, and can spread aside to make room. A co-reactant can also change it, as by hydrolysing a silane's remaining ligands. So these numbers don't say whether a real film grows. No barrier in a layer has been checked against a measurement.", "Forty cases on layers were searched again, from another seed and with twice the effort. In r²SCAN+rVV10, 76 bound states moved by 0.06 eV on average (5% of the binding), and three were lower by 0.2 to 0.9 eV. 126 reactions' tops moved by 0.15 eV (13% of their mean distance from the gas's level): 12 were lower by 0.2 to 1.3 eV, and 14 higher by 0.2 to 1.0. So the fastest rate at 250 °C moved over a hundredfold on 17 of 75 faces. Both searches share their potentials and their rules for sites, and can miss the same path.", "Outside the rates, energies are electronic ones, extrapolated to no smearing, with no zero-point, thermal or entropy terms and no spin–orbit coupling. They hold for this slab and coverage, and the slab's size wasn't varied for this case.", "These are calculated steps on ideal slabs, and no forecast of whether or where a film grows, even where the methods agree. A rule that we built on such steps called 22 of 50 published cases of selective deposition rightly (44%), where always saying “no selectivity” gets 25.", "The SiO₂ slab isn't in its lowest form. The values here count from the slab as it was prepared, unless they say otherwise."], "doubts": ["This is one patch of 1.5 nm² of one glass, whose sites differ from each other and from other patches'. It has strained small rings, and hollows about 5 Å deep."], "on_the_full_layer": {"the_layer_alone": {"room_above_the_roomiest_site_Å": 3.9, "gap_eV": {"r²SCAN+rVV10": 5.66, "HSE06-D3(BJ)": 6.73}, "band_edges_from_the_vacuum_eV": {"r²SCAN+rVV10": {"highest_filled": -6.82, "lowest_empty": -1.16}, "HSE06-D3(BJ)": {"highest_filled": -7.67, "lowest_empty": -0.93}}, "dipole_e_Å": 0.1}, "binding": {"doubts": ["Some of these results are doubtful; see the notes after them."], "value": {"quantity": "adsorption energy of the whole precursor, which is negative where it binds", "eV": {"r²SCAN+rVV10": -0.82, "HSE06-D3(BJ)": -0.88, "optB88-vdW": -0.91, "rev-vdW-DF2": -0.63, "ωB97M-V": -0.91}, "agreement": "The slab's 5 methods with dispersion agree on the sign, and span 0.28 eV, or 34% of r²SCAN+rVV10's value."}, "held_by": "bonding of its Mo to the face's O", "shortest_distances_Å": {"its Mo to the face's O": 2.48}, "height_of_its_Mo_above_the_undisturbed_layer's_highest_heavy_atom_Å": -1.2, "bader_charge_of_the_bound_molecule_e": -0.07, "notes_on_the_results": {"doubts": ["A second and harder search, whose own runs aren't listed, proposed the bound precursor."]}}, "reactions": [{"sort": "exchange of its Cl with the face's O–H", "equation": "O–H* + MoO₂Cl₂ → O–MoO₂Cl* + HCl"}, {"sort": "an attack at the O that anchors the inhibitor, with a ligand going to the face's Si", "equation": "[C₂H₅O]* + MoO₂Cl₂ → Cl* + [C₂H₅O]MoO₂Cl"}], "rates": {"celsius": [250, 400, 550], "gas_pressure_Pa": 10, "log10_collisions_with_a_site_per_second": [4.2, 4.2, 4.1], "the_whole_molecule": {"vibrations": "estimated", "entropy_of_adsorption_J_per_mol_K_at_400_C_and_1_bar": -194, "desorption": {"log10_prefactor_per_second_at_400_C": 18.1, "arrhenius_activation_energy_eV_at_400_C": {"r²SCAN+rVV10": 0.82, "optB88-vdW": 0.91, "HSE06-D3(BJ)": 0.88, "ωB97M-V": 0.91}, "log10_rate_constant_per_second": {"r²SCAN+rVV10": [10.2, 12.0, 13.1], "rev-vdW-DF2": [12.0, "at once", "at once"], "optB88-vdW": [9.3, 11.3, 12.5], "HSE06-D3(BJ)": [9.6, 11.5, 12.7], "ωB97M-V": [9.3, 11.3, 12.5], "spread": [2.7, null, null]}}, "log10_share_of_sites_taken_if_it_did_not_react": {"r²SCAN+rVV10": [-6.0, -7.8, -8.9], "rev-vdW-DF2": [-7.8, -9.2, -10.1], "optB88-vdW": [-5.1, -7.1, -8.4], "HSE06-D3(BJ)": [-5.4, -7.3, -8.6], "ωB97M-V": [-5.1, -7.1, -8.4], "spread": [2.7, 2.1, 1.7]}}, "reactions": [{"equation": "O–H* + MoO₂Cl₂ → O–MoO₂Cl* + HCl"}, {"equation": "[C₂H₅O]* + MoO₂Cl₂ → Cl* + [C₂H₅O]MoO₂Cl, where the inhibitor's group is in square brackets", "vibrations": "estimated", "over_its_transition_state_from_the_bound_molecule": {"log10_prefactor_per_second_at_400_C": 13.2, "arrhenius_activation_energy_eV_at_400_C": {"r²SCAN+rVV10": 1.42, "rev-vdW-DF2": 1.36, "optB88-vdW": 1.44, "HSE06-D3(BJ)": 1.51, "ωB97M-V": 1.49}, "log10_rate_constant_per_second": {"r²SCAN+rVV10": [-0.5, 2.6, 4.5], "rev-vdW-DF2": [0.2, 3.1, 4.9], "optB88-vdW": [-0.7, 2.4, 4.4], "HSE06-D3(BJ)": [-1.3, 1.9, 4.0], "ωB97M-V": [-1.1, 2.1, 4.1], "spread": [1.5, 1.2, 0.9]}}, "log10_reverse_rate_constant_per_second": {"r²SCAN+rVV10": [8.7, 9.7, 10.4], "rev-vdW-DF2": [8.3, 9.4, 10.1], "optB88-vdW": [8.3, 9.4, 10.1], "HSE06-D3(BJ)": [7.1, 8.4, 9.3], "ωB97M-V": [9.0, 10.0, 10.6], "spread": [1.9, 1.6, 1.3]}, "desorption_of_its_by_product": "at once", "log10_chance_that_a_colliding_molecule_reacts_before_it_leaves": {"r²SCAN+rVV10": [-10.6, -9.4, -8.5], "rev-vdW-DF2": [-11.8, -10.3, -9.3], "optB88-vdW": [-9.9, -8.8, -8.1], "HSE06-D3(BJ)": [-10.8, -9.5, -8.7], "ωB97M-V": [-10.4, -9.2, -8.4], "spread": [1.9, 1.5, 1.2]}, "log10_rate_per_site_per_second_if_it_were_the_only_reaction": {"r²SCAN+rVV10": [-6.4, -5.2, -4.4], "rev-vdW-DF2": [-7.6, -6.1, -5.2], "optB88-vdW": [-5.7, -4.7, -4.0], "HSE06-D3(BJ)": [-6.6, -5.4, -4.5], "ωB97M-V": [-6.2, -5.0, -4.2], "spread": [1.9, 1.4, 1.2]}}]}}, "on_the_layer_with_one_molecule_missing": {"the_layer_alone": {"room_above_the_roomiest_site_Å": 4.5, "gap_eV": {"r²SCAN+rVV10": 5.78, "HSE06-D3(BJ)": 6.85}, "band_edges_from_the_vacuum_eV": {"r²SCAN+rVV10": {"highest_filled": -7.05, "lowest_empty": -1.27}, "HSE06-D3(BJ)": {"highest_filled": -7.89, "lowest_empty": -1.04}}, "dipole_e_Å": 0.0}, "binding": {"doubts": ["Some of these results are doubtful; see the notes after them."], "value": {"quantity": "adsorption energy of the whole precursor, which is negative where it binds", "eV": {"r²SCAN+rVV10": -0.85, "HSE06-D3(BJ)": -0.92, "optB88-vdW": -0.92, "rev-vdW-DF2": -0.69, "ωB97M-V": -0.91}, "agreement": "The slab's 5 methods with dispersion agree on the sign, and span 0.23 eV, or 27% of r²SCAN+rVV10's value."}, "held_by": "bonding of its Mo to the face's O", "shortest_distances_Å": {"its Mo to the face's O": 2.4}, "height_of_its_Mo_above_the_undisturbed_layer's_highest_heavy_atom_Å": -0.2, "bader_charge_of_the_bound_molecule_e": -0.08, "notes_on_the_results": {"doubts": ["A second and harder search, whose own runs aren't listed, proposed the bound precursor."]}}, "reactions": [{"sort": "exchange of its Cl with the face's O–H", "equation": "O–H* + MoO₂Cl₂ → O–MoO₂Cl* + HCl", "outcome": "DFT converged a saddle, which in the learned potential leads from the whole precursor to the products. On the way in between the inhibitors, the potential found no hump that lay above both its own top of the reaction and a level 1.1 eV under the gas.", "values": [{"quantity": "energy of the saddle, from the layer and the gas apart", "eV": {"r²SCAN+rVV10": -0.04, "HSE06-D3(BJ)": 0.0, "optB88-vdW": -0.04, "rev-vdW-DF2": 0.12, "ωB97M-V": 0.01}, "agreement": "The slab's 5 methods with dispersion disagree on the sign, and span 0.16 eV, about a value near zero."}, {"quantity": "barrier, from the bound precursor to the saddle", "eV": {"r²SCAN+rVV10": 0.81, "HSE06-D3(BJ)": 0.92, "optB88-vdW": 0.89, "rev-vdW-DF2": 0.81, "ωB97M-V": 0.92}, "agreement": "The slab's 5 methods with dispersion span 0.11 eV, or 14% of r²SCAN+rVV10's value."}, {"quantity": "reaction energy with all the products on the surface, from the layer and the gas apart", "eV": {"r²SCAN+rVV10": -0.5, "HSE06-D3(BJ)": -0.59, "optB88-vdW": -0.59, "rev-vdW-DF2": -0.39, "ωB97M-V": -0.57}, "agreement": "The slab's 5 methods with dispersion agree on the sign, and span 0.20 eV, or 40% of r²SCAN+rVV10's value."}, {"quantity": "reaction energy with its last product in the gas, from the layer and the gas apart", "eV": {"r²SCAN+rVV10": -0.08, "HSE06-D3(BJ)": -0.15, "optB88-vdW": -0.11, "rev-vdW-DF2": 0.0, "ωB97M-V": -0.17}, "agreement": "The slab's 5 methods with dispersion span 0.17 eV, about a value near zero."}], "states": [{"state": "the reaction's top", "energy_eV": -0.04, "lengths_Å": {"H93–Cl129": 1.48, "Mo126–O92": 2.02, "O92–H93": 1.3, "Mo126–Cl129": 2.85}, "height_of_its_Mo_above_the_undisturbed_layer's_highest_heavy_atom_Å": 0.7, "bonded_neighbours_Å": {"O92": "Si74 1.63, Mo126 2.02", "H93": "Cl129 1.48", "Mo126": "O128 1.67, O127 1.68, O92 2.02, O120 2.53, Cl130 2.28, Cl129 2.85", "Cl129": "H93 1.48, Mo126 2.85"}, "bader_charges_e": {"O92": -1.43, "H93": 0.51, "Mo126": 2.6, "Cl129": -0.57}, "gap_eV": {"r²SCAN+rVV10": 3.7, "HSE06-D3(BJ)": 4.93}, "dipole_e_Å": -0.62}, {"state": "the products on the surface", "energy_eV": -0.5, "lengths_Å": {"H93–Cl129": 1.3, "Mo126–O92": 1.87, "O92–H93": 2.89, "Mo126–Cl129": 4.55}, "height_of_its_Mo_above_the_undisturbed_layer's_highest_heavy_atom_Å": 0.7, "bonded_neighbours_Å": {"O92": "Si74 1.61, Mo126 1.87", "H93": "Cl129 1.30", "Mo126": "O128 1.68, O127 1.68, O92 1.87, Cl130 2.28", "Cl129": "H93 1.30"}, "bader_charges_e": {"O92": -1.4, "H93": 0.38, "Mo126": 2.62, "Cl129": -0.4}, "gap_eV": {"r²SCAN+rVV10": 4.02, "HSE06-D3(BJ)": 5.15}, "dipole_e_Å": -0.53}, {"state": "the surface without what leaves", "energy_eV": -0.08, "lengths_Å": {"Mo126–O92": 1.86}, "height_of_its_Mo_above_the_undisturbed_layer's_highest_heavy_atom_Å": 0.7, "bonded_neighbours_Å": {"O92": "Si74 1.62, Mo126 1.86", "Mo126": "O128 1.68, O127 1.68, O92 1.86, Cl130 2.28"}, "bader_charges_e": {"O92": -1.38, "Mo126": 2.62}, "gap_eV": {"r²SCAN+rVV10": 3.95, "HSE06-D3(BJ)": 5.1}, "dipole_e_Å": -0.44}], "positions_Å": {"the reaction's top": "Si74 7.35 1.95 14.82; O92 7.08 2.86 16.14; H93 5.85 3.02 16.52; O120 7.32 5.58 15.61; Mo126 7.64 4.11 17.63; O127 9.27 4.30 17.30; O128 7.62 3.03 18.91; Cl129 4.83 3.68 17.38; Cl130 7.08 6.06 18.69"}}, {"sort": "an attack at the O that anchors the inhibitor, with a ligand going to the face's Si", "equation": "[C₂H₅O]* + MoO₂Cl₂ → Cl* + [C₂H₅O]MoO₂Cl"}], "rates": {"celsius": [250, 400, 550], "gas_pressure_Pa": 10, "log10_collisions_with_a_site_per_second": [4.2, 4.2, 4.1], "the_whole_molecule": {"vibrations": "estimated", "entropy_of_adsorption_J_per_mol_K_at_400_C_and_1_bar": -181, "desorption": {"log10_prefactor_per_second_at_400_C": 17.4, "arrhenius_activation_energy_eV_at_400_C": {"r²SCAN+rVV10": 0.84, "rev-vdW-DF2": 0.68, "optB88-vdW": 0.91, "HSE06-D3(BJ)": 0.92, "ωB97M-V": 0.9}, "log10_rate_constant_per_second": {"r²SCAN+rVV10": [9.3, 11.1, 12.2], "rev-vdW-DF2": [10.8, 12.3, 13.2], "optB88-vdW": [8.6, 10.6, 11.8], "HSE06-D3(BJ)": [8.6, 10.6, 11.8], "ωB97M-V": [8.7, 10.7, 11.9], "spread": [2.2, 1.7, 1.4]}}, "log10_share_of_sites_taken_if_it_did_not_react": {"r²SCAN+rVV10": [-5.0, -6.9, -8.1], "rev-vdW-DF2": [-6.6, -8.2, -9.1], "optB88-vdW": [-4.4, -6.4, -7.7], "HSE06-D3(BJ)": [-4.3, -6.4, -7.7], "ωB97M-V": [-4.5, -6.5, -7.8], "spread": [2.3, 1.8, 1.4]}}, "reactions": [{"equation": "O–H* + MoO₂Cl₂ → O–MoO₂Cl* + HCl", "vibrations": "calculated and estimated", "over_its_transition_state_from_the_bound_molecule": {"log10_prefactor_per_second_at_400_C": 13.2, "arrhenius_activation_energy_eV_at_400_C": {"r²SCAN+rVV10": 0.81, "rev-vdW-DF2": 0.81, "optB88-vdW": 0.89, "HSE06-D3(BJ)": 0.93, "ωB97M-V": 0.93}, "log10_rate_constant_per_second": {"r²SCAN+rVV10": [5.4, 7.1, 8.3], "rev-vdW-DF2": [5.4, 7.1, 8.3], "optB88-vdW": [4.7, 6.6, 7.8], "HSE06-D3(BJ)": [4.3, 6.3, 7.6], "ωB97M-V": [4.3, 6.3, 7.6], "spread": [1.1, 0.8, 0.7]}}, "log10_reverse_rate_constant_per_second": {"r²SCAN+rVV10": [8.4, 9.4, 10.1], "rev-vdW-DF2": [7.8, 9.0, 9.8], "optB88-vdW": [7.4, 8.7, 9.5], "HSE06-D3(BJ)": [7.1, 8.5, 9.3], "ωB97M-V": [7.2, 8.5, 9.4], "spread": [1.3, 0.9, 0.8]}, "desorption_of_its_by_product": {"log10_prefactor_per_second_at_400_C": 15.2, "arrhenius_activation_energy_eV_at_400_C": {"r²SCAN+rVV10": 0.39, "rev-vdW-DF2": 0.37, "optB88-vdW": 0.46, "HSE06-D3(BJ)": 0.42, "ωB97M-V": 0.37}, "log10_rate_constant_per_second": {"r²SCAN+rVV10": [11.4, 12.2, 12.8], "rev-vdW-DF2": [11.6, 12.4, 12.9], "optB88-vdW": [10.7, 11.7, 12.3], "HSE06-D3(BJ)": [11.1, 12.0, 12.6], "ωB97M-V": [11.6, 12.4, 12.9], "spread": [0.9, 0.7, 0.6]}}, "log10_chance_that_a_colliding_molecule_reacts_before_it_leaves": {"r²SCAN+rVV10": [-3.9, -4.0, -4.0], "rev-vdW-DF2": [-5.4, -5.2, -5.0], "optB88-vdW": [-3.9, -4.0, -4.0], "HSE06-D3(BJ)": [-4.2, -4.3, -4.2], "ωB97M-V": [-4.4, -4.4, -4.3], "spread": [1.5, 1.2, 1.0]}, "log10_rate_per_site_per_second_if_it_were_the_only_reaction": {"r²SCAN+rVV10": [0.4, 0.2, 0.1], "rev-vdW-DF2": [-1.2, -1.0, -0.9], "optB88-vdW": [0.3, 0.2, 0.1], "HSE06-D3(BJ)": [0.0, -0.1, -0.1], "ωB97M-V": [-0.2, -0.2, -0.2], "spread": [1.6, 1.2, 1.0]}}, {"equation": "[C₂H₅O]* + MoO₂Cl₂ → Cl* + [C₂H₅O]MoO₂Cl, where the inhibitor's group is in square brackets", "vibrations": "estimated", "over_its_transition_state_from_the_bound_molecule": {"log10_prefactor_per_second_at_400_C": 13.2, "log10_rate_constant_per_second": {"r²SCAN+rVV10": [-0.2, 2.7, 4.7], "rev-vdW-DF2": [-0.3, 2.7, 4.6], "optB88-vdW": [-0.8, 2.3, 4.3], "HSE06-D3(BJ)": [-1.8, 1.6, 3.7], "ωB97M-V": [-0.1, 2.9, 4.8], "spread": [1.7, 1.3, 1.1]}}, "log10_rate_per_site_per_second_if_it_were_the_only_reaction": {"r²SCAN+rVV10": [-5.3, -4.2, -3.5], "rev-vdW-DF2": [-6.9, -5.5, -4.5], "optB88-vdW": [-5.2, -4.1, -3.4], "HSE06-D3(BJ)": [-6.1, -4.8, -4.0], "ωB97M-V": [-4.5, -3.6, -3.0], "spread": [2.4, 1.9, 1.5]}}]}}, "run_times": ["annealing of the layer with the learned potential PET-MAD and D3(BJ), 2 runs (125 to 131 atoms): 368 to 498 s each on 16 vCPUs (AMD EPYC, Intel Xeon).", "search for the precursor's poses on the layer with the learned potential PET-MAD and D3(BJ), 2 runs (130 to 136 atoms): 661 to 685 s each on 16 vCPUs (AMD EPYC).", "search for the precursor's reaction in the layer with the learned potential PET-MAD and D3(BJ), 4 runs (130 to 136 atoms): 2,018 to 2,572 s each on 16 vCPUs (AMD EPYC).", "r²SCAN+rVV10 relaxation of a molecule in the DFT code, with the learned potential PET-MAD choosing the steps, 4 runs (2 to 12 atoms): 15 to 73 s each on 8 vCPUs (AMD EPYC, Intel Xeon).", "r²SCAN+rVV10 single point of a molecule in the DFT code, with a search for lower electronic states, 4 runs (2 to 12 atoms): 16 to 67 s each on 8 vCPUs (AMD EPYC).", "r²SCAN+rVV10 relaxation, with the learned potential PET-MAD choosing the steps, 28 runs (118 to 136 atoms): 22 to 233 s each on 16 vCPUs (AMD EPYC, Intel Xeon).", "anneals by molecular dynamics, and relaxations with a learned potential, and not DFT, 6 runs (130 to 136 atoms): 32 to 195 s each on one shared H100.", "r²SCAN+rVV10 single point, with a search for lower electronic states, 19 runs (118 to 136 atoms): 45 to 213 s each on 16 vCPUs (AMD EPYC, Intel Xeon).", "r²SCAN+rVV10 search for a saddle in the DFT code, with the learned potential PET-MAD choosing the steps, 6 runs (130 to 136 atoms): 73 to 93 s each on 16 vCPUs (AMD EPYC).", "rev-vdW-DF2 single point, with a search for lower electronic states, 5 runs (118 to 136 atoms): 43 to 116 s each on 16 vCPUs (AMD EPYC, Intel Xeon).", "optB88-vdW single point, with a search for lower electronic states, 5 runs (118 to 136 atoms): 41 to 122 s each on 16 vCPUs (AMD EPYC, Intel Xeon).", "HSE06-D3(BJ) single point, with a search for lower electronic states (131 atoms): 15 s on one H200.", "ωB97M-V single point, with a search for lower electronic states, 2 runs (125 to 131 atoms): 24 to 25 s each on one H200.", "rev-vdW-DF2 single point of a molecule in the DFT code, with a search for lower electronic states, 4 runs (2 to 12 atoms): 15 to 54 s each on 8 vCPUs (AMD EPYC).", "optB88-vdW single point of a molecule in the DFT code, with a search for lower electronic states, 4 runs (2 to 12 atoms): 11 to 57 s each on 8 vCPUs (AMD EPYC).", "HSE06-D3(BJ) single point of a molecule in the DFT code, with a search for lower electronic states, 2 runs (2 to 5 atoms): 14 to 23 s each on 8 vCPUs (AMD EPYC).", "ωB97M-V single point of a molecule in the DFT code, with a search for lower electronic states, 2 runs (2 to 5 atoms): 35 to 38 s each on 8 vCPUs (AMD EPYC).", "HSE06-D3(BJ) single point of a molecule in the DFT code, with a search for lower electronic states, 2 runs (12 atoms): 10 to 11 s each on one H200.", "ωB97M-V single point of a molecule in the DFT code, with a search for lower electronic states, 2 runs (12 atoms): 16 to 21 s each on one H200.", "rev-vdW-DF2 single points on 7 structures in the DFT code, with a search for lower electronic states, 2 runs (130 to 136 atoms): 348 to 421 s each on 16 vCPUs (AMD EPYC).", "optB88-vdW single points on 7 structures in the DFT code, with a search for lower electronic states, 2 runs (130 to 136 atoms): 365 to 450 s each on 16 vCPUs (AMD EPYC).", "HSE06-D3(BJ) single points on 7 structures in the DFT code, with a search for lower electronic states, 2 runs (130 to 136 atoms): 82 to 85 s each on one H200.", "ωB97M-V single points on 7 structures in the DFT code, with a search for lower electronic states (136 atoms): 234 s on one H100.", "r²SCAN+rVV10 force constants by finite differences in the DFT code, 6 runs (125 to 136 atoms): 209 to 1,141 s each on 16 vCPUs (AMD EPYC, Intel Xeon).", "r²SCAN+rVV10 force constants by finite differences in the DFT code (5 atoms): 143 s on 8 vCPUs (AMD EPYC).", "HSE06-D3(BJ) single point, with a search for lower electronic states (125 atoms): 15 s on one H100.", "ωB97M-V single points on 7 structures in the DFT code, with a search for lower electronic states (130 atoms): 192 s on one H200.", "HSE06-D3(BJ) single point, with a search for lower electronic states, 3 runs (118 to 136 atoms): 218 to 470 s each on 16 vCPUs (AMD EPYC, Intel Xeon).", "ωB97M-V single point, with a search for lower electronic states, 3 runs (118 to 136 atoms): 456 to 1,337 s each on 16 vCPUs (AMD EPYC, Intel Xeon)."]}